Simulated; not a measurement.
{"formula": "InAsTe3", "space_group": "P2_1/m", "property": "Seebeck coefficient against doping and temperature", "of": {"carriers": "holes"}, "method": {"name": "Boltzmann equation at a constant relaxation time, on HSE06's bands with spin–orbit coupling, as our own script fitted them to its levels and r²SCAN's", "program": "The DFT code and BoltzTraP2 26.3.1", "known_error": "In our tests on five undoped semimetals at 300 K, it had the wrong sign in two, and missed the measured coefficients by 8 to 79 μV/K, while it gave another, Fe₂VAl, a false gap of about 1 eV. In later tests with the DFT code on ScAs and WSi₂, whose bands overlap by over 1 eV, it had the right signs, and missed their small coefficients by up to 7 μV/K. In our tests on 16 doped crystals with gaps under 1 eV in r²SCAN, it missed 66 measured coefficients by 20 μV/K in the median, and nine in ten by under 70. Our checks add no k-points between the lines that a note describes, so a value can occasionally be off by several times what they show, above all where many bands cross near an edge, as in a supercell."}, "notes": ["The undoped values hang on the gap, and the coefficient above all on the assumption that electrons and holes have the same relaxation time.", "Each mass is that of one parabolic band with as many holes and the same conductivity or Seebeck coefficient. Those are of the holes alone, and count the undoped crystal's own among them.", "The values without an axis are for grains of all orientations side by side. In so low a symmetry the axes are the conductivity's principal ones, which are found anew at each doping and temperature.", "While one sign of carrier conducts, the coefficient depends on how the relaxation time changes with energy, and not on its length. The second set of values has scattering in proportion to the density of states, which in doped crystals missed measurements by more, nearly always falling short, and sometimes had the wrong sign.", "Doping only moves the Fermi level in the static crystal's bands, which is crude at 10²¹ per cm³. Phonon drag and polarons are left out, and whether the crystal can be so doped or so heated isn't calculated."], "caution": "Some of these results are doubtful; see the notes after them.", "values": {"net_doping_per_cm3": [1e+18, 1e+19, 1e+20, 1e+21], "seebeck_coefficient_microvolt_per_K": {"300 K": [10, 284, 190, 67], "600 K": [-53, 0, 227, 116], "900 K": [-85, -70, 87, 150]}, "seebeck_coefficient_with_scattering_by_density_of_states_microvolt_per_K": {"300 K": [-210, -120, 80, 18], "600 K": [-125, -139, -138, 34], "900 K": [-92, -97, -132, -30]}, "seebeck_coefficient_by_axis_microvolt_per_K": {"best conducting": {"300 K": [-74, 294, 167, 84], "600 K": [-92, -51, 219, 130], "900 K": [-105, -94, 49, 156]}, "second": {"300 K": [10, 249, 202, 62], "600 K": [-74, -29, 245, 108], "900 K": [-111, -99, 43, 149]}, "third": {"300 K": [226, 317, 208, 44], "600 K": [132, 196, 219, 105], "900 K": [44, 70, 213, 140]}}, "conductivity_over_relaxation_time_1e18_per_ohm_m_s": {"300 K": [0.38, 0.64, 5.1, 34], "600 K": [2.5, 2.4, 4.2, 28], "900 K": [6.3, 6.1, 5.7, 24]}, "conductivity_over_relaxation_time_by_axis_1e18_per_ohm_m_s": {"best conducting": {"300 K": [0.53, 0.79, 6.1, 40], "600 K": [3.9, 3.5, 4.9, 35], "900 K": [9.9, 9.4, 7.9, 31]}, "second": {"300 K": [0.42, 0.66, 5.0, 36], "600 K": [2.6, 2.3, 4.2, 28], "900 K": [6.3, 6.0, 5.2, 24]}, "third": {"300 K": [0.21, 0.48, 4.2, 25], "600 K": [1.1, 1.2, 3.5, 21], "900 K": [2.8, 2.8, 4.1, 18]}}, "undoped_seebeck_coefficient_microvolt_per_K": {"300 K": -50, "600 K": -58, "900 K": -86}, "undoped_seebeck_coefficient_with_scattering_by_density_of_states_microvolt_per_K": {"300 K": -201, "600 K": -123, "900 K": -91}, "undoped_seebeck_coefficient_by_axis_microvolt_per_K": {"best conducting": {"300 K": -118, "600 K": -96, "900 K": -106}, "second": {"300 K": -55, "600 K": -78, "900 K": -112}, "third": {"300 K": 176, "600 K": 124, "900 K": 41}}, "undoped_conductivity_over_relaxation_time_1e18_per_ohm_m_s": {"300 K": 0.41, "600 K": 2.6, "900 K": 6.4}, "undoped_conductivity_over_relaxation_time_by_axis_1e18_per_ohm_m_s": {"best conducting": {"300 K": 0.59, "600 K": 4.0, "900 K": 9.9}, "second": {"300 K": 0.45, "600 K": 2.6, "900 K": 6.4}, "third": {"300 K": 0.19, "600 K": 1.1, "900 K": 2.8}}, "undoped_carriers_of_each_sign_per_cm3": {"300 K": 2e+18, "600 K": 1.4e+19, "900 K": 4.1e+19}, "fermi_level_below_the_valence_band_top_eV": {"300 K": [-0.07, -0.04, 0.03, 0.15], "600 K": [-0.13, -0.12, -0.03, 0.12], "900 K": [-0.19, -0.18, -0.1, 0.09]}, "conductivity_mass_in_electron_masses": {"300 K": [0.5, 0.51, 0.55, 0.84], "600 K": [0.73, 0.74, 0.76, 1.0], "900 K": [0.97, 0.97, 0.99, 1.2]}, "seebeck_mass_in_electron_masses": {"300 K": [1.7, 1.7, 1.9, 2.3], "600 K": [2.1, 2.1, 2.1, 2.2], "900 K": [2.2, 2.2, 2.2, 2.2]}, "highest_power_factor_over_relaxation_time_1e10_W_per_m_K2_s": {"300 K": 22, "600 K": 42, "900 K": 54}, "doping_at_that_power_factor_per_cm3": {"300 K": 3e+20, "600 K": 5e+20, "900 K": 1e+21}, "seebeck_coefficient_at_that_power_factor_microvolt_per_K": {"300 K": 126, "600 K": 160, "900 K": 150}, "gap_of_these_bands_eV": 0.09}, "structure": {"cell": {"a": 7.06, "b": 4.163, "c": 10.237, "beta": 90.63}, "sites": [["In", "2e", 0.086, 0.25, 0.3245], ["As", "2e", 0.4047, 0.25, 0.702], ["Te", "2e", 0.0841, 0.25, 0.8425], ["Te", "2e", 0.4321, 0.25, 0.1567], ["Te", "2e", 0.7456, 0.25, 0.4979]], "relaxed_in": "r²SCAN+rVV10", "starting_structure": "a calculated one from the Alexandria database"}, "ground_state": {"method": "r²SCAN+rVV10", "program": "dft", "energy_above_hull_meV_per_atom": 25, "magnetic_order": "none"}, "notes_on_the_results": {"notes": ["The bands are r²SCAN's, corrected by a fit to HSE06's own levels at 50 k-points. Near the edges the fit misses a point that is left out of it by about 7 meV, on average.", "The bands have a gap of 0.09 eV, against an overlap of 0.07 eV in r²SCAN with spin–orbit coupling. A narrow gap or an overlap can change much with the method, and these results with it. HSE06 was made self-consistent on a thin k-mesh, which can widen a narrow gap by about 0.05 eV.", "Within 0.3 eV of their top, the valence bands have maxima at a point near k = (0.15, 0.23, −0.39) (4 valleys), at Γ (one valley, 0.03 eV lower), at a point near k = (0.5, 0.14, 0) (2 valleys, 0.07 eV lower), at the zone-boundary point k = (0, 0, 0.5) (one valley, 0.18 eV lower) and further off at other points. Here k is in the reciprocal axes of the conventional cell. Valleys with a barrier of under 15 meV between them count as one. Where two bands cross, the interpolation can make the crossing look like a valley.", "The sums count the calculated bands' states within 1.2 eV of the band edges, with BoltzTraP2's limit on the Fermi function's argument (fd._FD_XMAX) set to 60. For the second set, our script finds the mean squared velocity at each energy in bins of 0.005 meV, on up to eight randomly shifted k-meshes.", "BoltzTraP2 interpolated the bands from 1,641 k-points that symmetry leaves distinct, and misses further points near the edges by about 2 meV. The crystal's lattice planes lie up to 10.2 Å apart, so each k-point near a band edge was put on a line of 12 across the zone, at right angles to those planes. As a check, the sums were repeated with lines of half as many, and with a Fourier series that is smoother from one line to the next, and on a coarser mesh of the interpolated bands, each time with other random shifts. That changes the given tables of Seebeck coefficients and conductivities by 3% or less, with a coefficient's size taken as at least 86 μV/K and at most 500.", "If the real crystal has a gap, even HSE06 may leave it too narrow or closed, since the structure was relaxed without one, which can move the bonds that set it.", "The undoped crystal's own electrons and holes change the coefficient by 10 μV/K or more up to 10¹⁹ per cm³ at 300 K, up to 10²⁰ at 600 K and up to 10²⁰ at 900 K, and the second set's often at heavier doping and lower temperature too. Those values, of which some even have their sign reversed, hang on the gap, and on giving electrons and holes the same relaxation time.", "The highest power factor is sought among the dopings of 10¹⁷ to 10²¹ per cm³ that give the coefficient the carriers' own sign, and leave the Fermi level within 0.5 eV of the gap. At 900 K it is still rising at one of those limits.", "The remaining notes are on the crystal's structure and ground state.", "The ground state's bands, in r²SCAN+rVV10, touch or overlap only slightly, and that functional can close a real gap."]}, "run_times": {"this_property": ["r²SCAN single point, 2 runs (10 atoms): 14 s (36 k-points) and 34 s (126 k-points) on 4 vCPUs (Intel Xeon).", "r²SCAN single point with band energies, 3 runs (10 atoms, 72 k-points): from 7 s (bands at 17 k-points) to 66 s (bands at 151 k-points) on 4 vCPUs, summing to 1.8 min.", "r²SCAN+SOC single point with band energies, 23 runs (10 atoms, 60 k-points): from 21 s (bands at 8 k-points) to 4.6 min (bands at 101 k-points) on 16 vCPUs, summing to 27 min.", "Gaussian-process model of a hybrid's correction to the bands, 4 runs: 3 to 4 s each on 4 vCPUs (AMD EPYC), summing to 14 s.", "HSE06+SOC single point with band energies, 4 runs (10 atoms, 18 k-points, light settings): from 88 s (bands at 9 k-points) to 1.8 min (bands at 12 k-points) on 32 vCPUs (AMD EPYC), summing to 6.5 min.", "BoltzTraP2, band interpolation and Boltzmann transport, 4 runs (10 atoms, 8 bands): from 36 s to 70 s (both of those: 1,641 irreducible k-points) on 4 vCPUs (AMD EPYC), summing to 3.8 min.", "BoltzTraP2, band interpolation and search for valleys (10 atoms, 8 bands, 642 irreducible k-points): 20 s on 4 vCPUs (AMD EPYC).", "Together these used 11 vCPU-hours."]}}